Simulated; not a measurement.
{"formula": "Hf3Co2Rh", "space_group": "Cmmm", "property": "magnetic ground state among collinear orders", "method": {"name": "r²SCAN", "program": "dft", "known_error": "On metals of V to Ni other than oxides and halides in our tests, it told rightly whether a magnet has a net moment or is an antiferromagnet in 82 of 96, made strong magnets' net moments 14% too large on average, and gave moments to 13 of 22 that have no magnetic order. Its competing phases and elements may have used any of our builds. Put on one zero, their energies agreed within 0.13 meV per atom in nine of ten, but about one magnetic run in fifty ended in another state."}, "notes": ["The moments are spins alone, and a site's is that within a sphere whose radius is about 0.4 of its atom's shortest bond.", "A label such as Hf1 counts that element's sites, in the structure's order.", "The values with spin–orbit coupling rest on a further run, with no atom moved and the spins started along c. All the others leave it out.", "The polarisation is averaged over about 0.1 eV.", "Moments that are too large can reverse the polarisation's sign, as they do in iron.", "r²SCAN puts the magnetic metals Cr, Fe and Co too low in energy beside many of their compounds, so one that has been made can seem unstable, most of all where that element is among its competing phases.", "In our tests r²SCAN made most magnetic metals' net moments too large, a few by over half. A weak moment can be several times too large, and even a large one may not be real."], "caution": "Some of these results are doubtful; see the notes after them.", "values": {"magnetic_order": "ferromagnetic", "kind_of_order_is_decided_in_this_method": true, "net_moment_μB_per_formula_unit": 2.6, "magnetisation_T": 0.31, "site_moments_μB": {"Hf1": -0.06, "Hf2": -0.09, "Co": 1.55, "Rh": 0.22}, "spin_polarisation_at_fermi_level_percent": 54, "with_spin_orbit": {"sizes_of_spin_moments_μB": {"Co": 1.55, "Rh": 0.22}, "net_spin_moment_μB_per_formula_unit": 2.63}, "without_it_on_the_same_k_points": {"sizes_of_spin_moments_μB": {"Co": 1.55, "Rh": 0.22}, "net_spin_moment_μB_per_formula_unit": 2.59}, "list_of_orders": [{"order": "parallel spins", "energy_meV_per_magnetic_atom": 0}, {"order": "spins opposed in none of the Co–Co pairs at 3.22 Å and all at 4.49 Å", "energy_meV_per_magnetic_atom": 20}, {"order": "spins opposed in 1/4 of the Co–Co pairs at 3.22 Å and all at 4.49 Å", "energy_meV_per_magnetic_atom": 50}, {"order": "spins opposed in half of the Co–Co pairs at 3.22 Å and none at 4.49 Å", "energy_meV_per_magnetic_atom": 63}, {"order": "spins opposed in all of the Co–Co pairs at 3.22 Å and none at 4.49 Å", "energy_meV_per_magnetic_atom": 102}]}, "structure": {"cell": {"a": 4.513, "b": 13.558, "c": 3.223}, "sites": [["Hf", "2a", 0, 0, 0], ["Hf", "4i", 0, 0.3298, 0], ["Co", "4j", 0, 0.1657, 0.5], ["Rh", "2c", 0.5, 0, 0.5]], "relaxed_in": "r²SCAN", "starting_structure": "a calculated one from the Alexandria database"}, "ground_state": {"method": "r²SCAN", "program": "dft", "energy_above_hull_meV_per_atom": 18}, "notes_on_the_results": {"notes": ["By their coarse meshes of k-points, the list's energies can be several meV off.", "This is the lowest state found from 13 collinear starts. The list's distances and energies, per Co, are from rougher runs with fewer k-points, on the structure relaxed from parallel spins. With the two compared states relaxed and with the full k-points, the best other state lies 18.3 meV per Co higher. The list leaves out further states, from +76 up."]}}